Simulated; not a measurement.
{"formula": "Sc3Hf2Si4", "space_group": "P4_12_12", "property": "relaxed structure and formation energy", "method": {"name": "r²SCAN", "program": "dft", "known_error": "On alloys and other crystals with few anions or none in our tests, it missed measured formation enthalpies by 0.05 eV per atom and volumes by 1.5% on average. Its competing phases and elements may have used one too. Put on one zero, their energies agreed within 0.13 meV per atom in nine of ten, but about one magnetic run in fifty ended in another state."}, "notes": ["A learned potential took the relaxation's first steps, and DFT finished it. No distortion of lower symmetry was looked for, except any that an order of spins or orbitals brings, so the crystal may be unstable against one.", "The values with spin–orbit coupling rest on a further run, with no atom moved. All the others leave it out.", "The hull is built from a list of measured and predicted phases of these elements, in the same method. Most of those were relaxed by a learned potential and then loosely by DFT, which in a few left the potential's cell as it was.", "In our tests the cohesive energies of 22 transition metals missed by 0.4 eV per atom on average, and a compound carries its elements' errors in proportion.", "The states at the Fermi level are averaged over about 0.1 eV.", "A label such as Sc1 counts that element's sites, in the structure's order.", "The formation energy is relative to hcp Sc (ferromagnetic in r²SCAN, unlike the real metal; the moments lower it by about 40 meV per atom), hcp Hf and diamond Si.", "Our list of phases has no other structure of this formula, so none was compared."], "values": {"formation_energy_eV_per_atom": -0.825, "energy_above_hull_meV_per_atom": 26, "cohesive_energy_eV_per_atom": 5.66, "band_gap_eV": 0.0, "states_at_fermi_level_per_eV_per_atom": 0.61, "unenhanced_sommerfeld_coefficient_mJ_per_K2_per_mol_of_atoms": 1.44, "density_g_per_cm3": 6.04, "volume_Å3_per_atom": 18.45, "magnetic_order": "none", "formation_energy_with_spin_orbit_eV_per_atom": -0.826, "band_gap_with_spin_orbit_eV": 0.0, "states_at_fermi_level_with_spin_orbit_per_eV_per_atom": 0.61, "dimensions_of_bonding": 3, "is_polar": false, "nearest_neighbours_Å": {"Si–Si": 2.49, "Hf–Si": 2.63, "Sc–Si": 2.72}, "neighbours": {"Sc1": "6 Si (2 at 2.72, 2 at 2.81 and 2 at 2.92 Å), 4 Hf (2 at 3.07 and 2 at 3.12 Å) and 4 Sc (2 at 3.31 and 2 at 3.35 Å)", "Sc2": "7 Si at 2.75 to 3.10 Å, 5 Sc at 3.31 to 3.60 Å and 6 Hf at 3.42 to 3.83 Å", "Hf": "6 Si at 2.63 to 2.79 Å, 8 Sc at 3.07 to 3.83 Å and 2 Hf at 3.49 and 3.59 Å", "Si1": "1 Si at 2.49 Å, 3 Hf (1 at 2.69 and 2 at 2.73 Å) and 5 Sc at 2.72 to 3.06 Å", "Si2": "1 Si at 2.49 Å, 3 Hf (1 at 2.63, 1 at 2.67 and 1 at 2.79 Å) and 5 Sc at 2.75 to 3.10 Å"}, "lowest_mixture_of_other_formulas": [{"formula": "ScSi", "space_group": "Cmcm", "share_of_atoms": 0.481, "formation_energy_eV_per_atom": -0.87, "structure_is_from": "the Materials Project"}, {"formula": "Hf3Si2", "space_group": "P4/mbm", "share_of_atoms": 0.37, "formation_energy_eV_per_atom": -0.843, "structure_is_from": "the Materials Project"}, {"formula": "Sc5Si3", "space_group": "P6_3/mcm", "share_of_atoms": 0.148, "formation_energy_eV_per_atom": -0.81, "structure_is_from": "the Materials Project"}], "energy_above_that_mixture_meV_per_atom": 26}, "structure": {"cell": {"a": 7.162, "c": 12.948}, "sites": [["Sc", "4a", 0.1776, 0.1776, 0], ["Sc", "8b", 0.0052, 0.6506, 0.7151], ["Hf", "8b", -0.0012, 0.8578, 0.1232], ["Si", "8b", 0.0529, 0.2988, 0.8129], ["Si", "8b", 0.1476, 0.7926, 0.927]], "relaxed_in": "r²SCAN", "before_relaxation": {"source": "a calculated one from the Materials Project", "space_group": "P4_12_12", "cell": {"a": 7.171, "c": 12.995}, "sites": [["Sc", "4a", 0.1768, 0.1768, 0], ["Sc", "8b", 0.0038, 0.6539, 0.7152], ["Hf", "8b", 0.0013, 0.8575, 0.1243], ["Si", "8b", 0.0519, 0.3005, 0.8136], ["Si", "8b", 0.1441, 0.7912, 0.9263]]}}, "notes_on_the_results": {"notes": ["The relaxed crystal is itself among the listed phases, one from the Materials Project, and the Materials Project or the COD lists a sample in its space group.", "No lower state came from starting with parallel or opposed spins."]}, "run_times": {"relaxation_and_ground_state": ["The learned potential PET-MAD, first guess at the structure, which DFT may not use (36 atoms): 14 s on 4 vCPUs (AMD EPYC).", "r²SCAN single point (36 atoms, 16 k-points, spin-polarised): 89 s on 4 vCPUs (AMD EPYC).", "r²SCAN single point, 11 runs: from 19 s (36 atoms, 75 k-points, light settings) to 3.6 min (72 atoms, 32 k-points, spin-polarised, light settings) on 16 vCPUs (AMD EPYC), summing to 15 min.", "r²SCAN relaxation (36 atoms, 64 k-points, 5 steps): 47 s on 16 vCPUs (AMD EPYC).", "r²SCAN single point with band energies (36 atoms, 64 k-points, bands at 79 k-points): 83 s on 16 vCPUs (AMD EPYC).", "r²SCAN single point with density of states (36 atoms, 32 k-points, 256-point k-mesh for the density of states): 34 s on 16 vCPUs (AMD EPYC).", "r²SCAN+SOC single point with density of states (36 atoms, 32 k-points, 256-point k-mesh for the density of states): 3.0 min on 16 vCPUs (AMD EPYC).", "Together these used 5.6 vCPU-hours."]}}